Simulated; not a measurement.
{"formula": "GeS", "space_group": "P2_1/m", "property": "point defect", "of": {"defect": "Ga on Ge's site"}, "method": {"name": "DD-RSH-CAM supercell at one k-point, with the atoms held where r²SCAN+rVV10 left them after a search in PBEsol, and corrected for its size", "program": "VASP 6.6.1, with our DFT code for the band gap and the permittivities, our DFT code for the step to the valence-band top, and pydefect 0.10.1 for the correction", "known_error": "Seventeen donors' levels were 0.19 eV from measured ones on average, but the six deeper than 0.1 eV were 0.4 off and the worst 1.7. Any check of this hybrid's levels against measurement, here or in the notes, used r²SCAN's step from the supercell's highest filled level to the valence-band top. None was repeated with the hybrid's own step, which is used here. That step is calculated in our DFT code, and is taken to be the same in VASP."}, "notes": ["Charges from +1 to −1 were calculated, in a supercell of 48 atoms whose images lie 10.6 Å apart. There, at one mean-value k-point, away from Γ, VASP relaxed nine defect structures with PBEsol, and then, with r²SCAN+rVV10, the best at each charge that the defect held. A relaxation stops, often at its first step in the second functional, once it is predicted to gain under 4 meV more in the first or 8 meV in the second, and that gain is counted. One that runs out of steps may have up to 50 meV left. The size correction (after Kumagai and Oba) uses a static permittivity of 10 to 40 by axis.", "Only the nearest neighbours are listed, so longer bonds may be left out."], "caution": "Some of these results are doubtful; see the notes after them.", "values": {"host_band_gap_eV": 0.39, "stable_charges": [1, 0, -1], "transition_levels": [{"charges": "+1/0", "above_valence_band_eV": 0.01, "below_conduction_band_eV": 0.38}, {"charges": "0/-1", "above_valence_band_eV": 0.04, "below_conduction_band_eV": 0.35}]}, "structure": {"cell": {"a": 4.495, "b": 3.636, "c": 5.639, "beta": 110.66}, "sites": [["Ge", "2e", 0.2421, 0.25, 0.389], ["S", "2e", 0.1326, 0.25, 0.7771]], "relaxed_in": "r²SCAN+rVV10", "starting_structure": "a calculated one from the Alexandria database"}, "ground_state": {"method": "r²SCAN+rVV10", "program": "our DFT code", "energy_above_hull_meV_per_atom": 50, "magnetic_order": "none"}, "notes_on_the_results": {"notes": ["The perfect crystal gains by a distortion that a defect or a carrier set off in another calculation, so it is probably unstable at 0 K, and these numbers are for the undistorted form.", "VASP then ran DD-RSH-CAM on three of the defect's structures and on the perfect cell, with the atoms held. Those are the states that were stable in r²SCAN or might become so, and the hybrid hasn't tested any other charge. The valence-band top is the perfect cell's highest level, moved by DD-RSH-CAM's own step from its k-point to the true top, and the gap of 0.4 eV is DD-RSH-CAM's by our DFT code. The step from the perfect cell's highest filled level to the valence-band top is 0.70 eV, by two DD-RSH-CAM runs in our DFT code on r²SCAN+rVV10's structures: the perfect supercell at its one k-point, and the crystal's own cell on a k-mesh. Having only one k-point shifts that level, usually downwards through the exact exchange, and counting the step from it cancels that error. DD-RSH-CAM's share of exact exchange falls from 100% at short range to 8% at long range, which is the inverse of the crystal's electronic permittivity, and is half way between at 0.4 Å.", "As the Fermi level rises through the gap, the defect's charge goes from +1 to 0, then −1. (+1/0) lies 0.01 eV above the valence-band top and 0.38 eV below the conduction-band bottom. (0/−1) lies 0.04 eV above the valence-band top and 0.35 eV below the conduction-band bottom.", "Counting from the valence-band top, the study from r²SCAN+rVV10's energies, in HSE06's gap of 0.5 eV, has (0/−1) at 0.05 eV. That puts (0/−1) 0.42 eV below HSE06's conduction-band bottom.", "At a charge of −1, it has 3 S at 2.46 to 2.54 Å and 2 Ge at 2.68 to 2.74 Å, where Ge had 3 S at 2.42 Å and 2 Ge at 2.86 Å. At a charge of 0, with one unpaired electron and 60% of the atoms' spin on one Ga, two S and two Ge, it has 3 S at 2.39 to 2.43 Å and 2 Ge at 2.73 to 2.78 Å, where Ge had 3 S at 2.42 Å and 2 Ge at 2.86 Å. At a charge of +1, it has 3 S at 2.31 to 2.39 Å and 2 Ge at 2.76 to 2.81 Å, where Ge had 3 S at 2.42 Å and 2 Ge at 2.86 Å, and lies 0.4 Å off the site.", "The charge 0 is stable by only 0.01 eV, which is within this method's error, so it may not be stable at all. The level (+1/0) lies so near the valence-band top that the charge +1 may not be stable.", "The remaining notes are on the crystal's structure and ground state.", "Another structure of this formula, a measured one (COD 2107064) in space group Pnma, whose strongest bonds, judged by their lengths, form layers, lies 30 meV per atom below the crystal.", "In r²SCAN+rVV10, a gap as narrow as this crystal's is often half the real one, or less."]}, "run_times": {"this_property": ["Our DFT code, r²SCAN DFPT permittivity and Born charges with their ground state (4 atoms, 420 k-points, further k-points of its own for the field's response): 26 s on 16 vCPUs (AMD EPYC).", "Our DFT code, RPA@r²SCAN dielectric matrix at one q-point with its ground state (4 atoms, 9 k-points, 774 empty bands, 150 eV screening cutoff): 12 s on 4 vCPUs (Intel Xeon).", "Our DFT code, DD-RSH-CAM single point (4 atoms, 180 k-points): 33 s on 16 vCPUs (AMD EPYC).", "Our DFT code, DD-RSH-CAM's screened stand-in single point with band energies, 3 runs (4 atoms, 180 k-points): from 49 s (bands at 5 k-points) to 90 s (bands at 9 k-points) on 16 vCPUs (AMD EPYC), summing to 3.6 min.", "Our DFT code, r²SCAN single point, 2 runs (4 atoms): 4 s (96 k-points) and 8 s (420 k-points) on 4 vCPUs (AMD EPYC).", "Our DFT code, r²SCAN single point with band energies, 4 runs (4 atoms, 270 k-points): from 5 s (bands at 20 k-points) to 10 s (bands at 390 k-points) on 4 vCPUs (AMD EPYC), summing to 29 s.", "Our DFT code, HSE06 single point with band energies, 3 runs (4 atoms, 180 k-points): from 54 s (bands at 5 k-points) to 69 s (bands at 10 k-points) on 16 vCPUs (AMD EPYC), summing to 3.0 min.", "Our DFT code, r²SCAN single point with band energies (4 atoms, 200 k-points, bands at 4 k-points): 6 s on 4 vCPUs (AMD EPYC).", "Our DFT code, r²SCAN DFPT Γ-point phonons, permittivity and Born charges with their ground state (4 atoms, 420 k-points, further k-points of its own for the field's response): 32 s on 16 vCPUs (AMD EPYC).", "pydefect, finite-size charge corrections, 10 runs: 2 to 3 s each on 4 vCPUs, summing to 22 s.", "Our DFT code, DD-RSH-CAM single point of the perfect supercell for the step to the valence-band top (48 atoms, 1 k-point): 23 s on 16 vCPUs (Intel Xeon).", "Our DFT code, DD-RSH-CAM single point with band edges for the step to the valence-band top (4 atoms, 210 k-points): 20 s on 16 vCPUs (Intel Xeon).", "Its runs, timed or not, include those on the perfect crystal, and the semilocal search for the defect's structures."]}}